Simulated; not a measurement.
{"formula": "Cr4PuSe8", "space_group": "R-3m", "property": "orbital make-up of the electronic states", "method": {"name": "r²SCAN, with Löwdin's projections of the states", "program": "our DFT code", "known_error": "In our tests on 61 crystals, our DFT code and VASP agreed within 0.05 eV on a centre and 1 point on a share nine times in ten, but another choice of orbitals often changes a share by 10 to 60% of itself, and typically moves a centre by 0.1 eV, or by 0.3 for an early metal's d and 0.7 for a metal's p."}, "notes": ["Our DFT code projects the states on free atoms' orbitals, made orthogonal by Löwdin's method, and our own script averages over energy, so counts and shares are approximate.", "A shell's centre is the mean energy of the middle 80% of its filled states, over all its element's atoms, and its marks are the means around their 10% and 90% points. Its count includes its share of the bonds, so a formally empty shell has one too.", "Energies are from the Fermi level, and states are counted down to −12 eV, or −17 for Cr 3d, Pu 6d and Se 4p. A shell may have gaps between its marks, so its centre is a mean and needn't be a level. Weight in a distant band can pull a mark far out, and the centre too.", "In reality the 5f states of Pu are much changed by spin–orbit coupling and by correlation, which are left out, so their figures are only a rough guide.", "Densities of states are of both spins, and are converged to about 5%, except beside narrow peaks and in dips. Those at the Fermi level are averaged over about 0.1 eV, so beside a steep edge they take in its tail.", "The rest of the states lies in shells that aren't named, such as most elements' outer s, or in no orbital, as between the atoms. Most metals' empty p shells aren't projected on, so their neighbours' counts and shares take in part of that weight.", "The d shell of Pu is wide enough to take in part of the neighbours' states, so its weight in the filled states and at the Fermi level can be too high.", "These states are calculated without spin–orbit coupling, which would split Se 4p.", "The remaining notes are on the crystal's structure and ground state.", "A partly filled 5f shell has several states in r²SCAN, and a calculation can end in one that is up to 0.1 eV per atom above the lowest, with another gap and another ranking of the magnetic orders.", "r²SCAN puts the filled 5f levels of plutonium too high and the empty ones too low, which can close a gap, and then makes its magnetic order unreliable.", "Without a U, r²SCAN can turn an insulating sulfide or selenide with moments into a metal, as r²SCAN did GaV₄S₈ in our tests, though most such metals had no gap in HSE06 either.", "r²SCAN can give a metal moments that are too large, or that the real one lacks, and can choose the wrong order."], "caution": "The crystal's structure or ground state is in some doubt; see the notes after the results.", "structure": {"cell": {"a": 7.375, "c": 19.138}, "sites": [["Cr", "3a", 0, 0, 0], ["Cr", "9e", 0.5, 0, 0], ["Pu", "3b", 0, 0, 0.5], ["Se", "6c", 0, 0, 0.2607], ["Se", "18h", 0.1633, 0.8367, 0.0726]], "relaxed_in": "r²SCAN", "starting_structure": "a calculated one from the Alexandria database"}, "values": {"filled_shells": {"Cr 3d": {"electrons_per_atom": 4.7, "centre_eV": -2.15, "lower_mark_eV": -4.6, "upper_mark_eV": -0.9}, "Pu 6d": {"electrons_per_atom": 2.2, "centre_eV": null, "lower_mark_eV": null, "upper_mark_eV": -1.7}, "Pu 5f": {"electrons_per_atom": 5.3, "centre_eV": -1.38, "lower_mark_eV": -2.5, "upper_mark_eV": -0.4}, "Se 4p": {"electrons_per_atom": 4.5, "centre_eV": -2.77, "lower_mark_eV": -4.6, "upper_mark_eV": -0.8}}, "states_at_the_fermi_level_per_eV_per_atom": 0.66, "mean_states_per_eV_per_atom_in_ranges_from_the_fermi_level": {"−1.5 to 0 eV": 0.94, "−0.3 to 0 eV": 0.61, "0 to 0.3 eV": 0.48, "0 to 1.5 eV": 0.25}, "shares_at_the_fermi_level_percent": {"Pu 5f": 51, "Se 4p": 35, "Cr 3d": 11, "the rest": 2}, "states_at_the_fermi_level_per_eV_per_atom_of_its_element": {"Cr 3d": 0.23, "Pu 6d": 0.034, "Pu 5f": 4.41, "Se 4p": 0.38}}, "ground_state": {"method": "r²SCAN", "program": "our DFT code", "energy_above_hull_meV_per_atom": 37, "magnetic_order": "ferromagnetic", "kind_of_order_is_decided_in_this_method": false}, "notes_on_the_results": {"notes": ["Part of Pu 6d lies far down, among the s bands, which pull its lower mark down to −13.3 eV, and can pull its centre too, which comes out at −5.29 eV, so neither is given as a value.", "Within 1.5 eV of the Fermi level the density of states, per eV and atom and averaged over about 0.1 eV, is highest (1.81) at −1.45 eV. Within 1.5 eV of the Fermi level it is lowest (0.037) at +0.75 eV.", "The remaining notes are on the crystal's structure and ground state.", "The search of magnetic orders also led to another form, with space group R-3m and 23.48 Å³ per atom, which is 5 meV per atom lower, and which the energy above the hull doesn't count.", "The ground state's moments on plutonium are the spins alone, without the orbital moments that spin–orbit coupling brings. The real moments on plutonium, and their order, may be quite different, or they may vanish.", "The magnetic order is undecided, since the lowest states are too close to rank with confidence."]}, "run_times": {"this_property": ["Our DFT code, r²SCAN single point with density of states (13 atoms, 6×6×6 k-mesh, 11×11×11 k-mesh for the density of states, spin-polarised): 2.5 min on 16 vCPUs (Intel Xeon)."]}}